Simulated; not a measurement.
{"subject": "A step of wet etching: the Si–Si bond of SiF₃–SiH(SiH₃)₂, attacked in water by F⁻, with 3 further water molecules", "context": "The cluster is a free molecule that stands for one site of silicon, with no lattice to hold it. The etchant is met in ammonium fluoride and buffered HF. Clusters and etchants are crossed systematically, so this needn't be a workable etch, and one step's rate isn't a film's etch rate.", "cluster_smiles": "F[Si:1](F)(F)[SiH:2]([SiH3])[SiH3]", "etchant_smiles": "[F-:3]", "numbered_atoms": "1 is the centre, 2 leaves it, and 3 or an atom like it attacks. Protons on N, O, S and halogens are free to move, so the names are of the starting forms.", "total_charge": -1, "method": {"search": "A learned potential (OrbMol-v2), with a correction for the solvent that we fitted to DFT, searched at random for the complexes, intermediates and saddles, with protons passing directly or by way of the other molecules. It kept only paths on which the named etchant breaks the named bond, though a water may bind the centre too, and which leave the cluster's other bonds whole. So an attack by another of the molecules, on another bond or on a capping group may be faster. Most of that search ran on a quicker network that we taught to copy the potential, which then refined the lowest. All structures are closed shells, so no path by way of radicals, or of the solid's own electrons and holes, was searched.", "structures_and_vibrations": "B3LYP-D4 in PySCF, in a C-PCM continuum of water with SMD's radii (but at least 2 Å for metals), then converged the lowest candidates, followed each saddle downhill to both its ends by relaxations in short steps, and gave the vibrations, by differences of its forces. Its basis is def2-SVP on H to F, and def2-TZVP on heavier atoms without the main groups' f functions, with diffuse functions on N, chalcogens and halogens. Every structure, vibration and energy here is from DFT or beyond. ", "energies": "Final energies are single points by PySCF, in the def2-TZVPD basis with density fitting, in SMD's continuum of water at 25 °C, with SMD18's radii for Br and I and at least 2 Å for each metal. Elements past Kr have def2's scalar-relativistic core potentials, and there is no other relativity, no spin–orbit coupling and no counterpoise correction. The second continuum is C-PCM, with 1.2 times the van der Waals radii (1.32 Å for H, and at least 2.4 Å for metals) and no surface tensions. The values in a vacuum are on the same structures. There most ions with two or more negative charges don't bind their last electrons, which only the basis holds in. CCSD(T) is a composite estimate of its basis limit in a vacuum, with ωB97M-V's solvation energy added: Hartree–Fock in quadruple zeta, MP2's correlation extrapolated from triple and quadruple zeta (both by PySCF), and Psi4's DLPNO-CCSD(T) less its local MP2 in triple zeta, with its normal cut-offs, but for a tight one on pairs and looser ones on triples. The bases are jun-cc-pV(n+d)Z for H, B to F and Al to Cl, cc-pwCVnZ for the d block, and aug-cc-pwCVnZ less its highest diffuse shell for the heavier p block, with core potentials from Cu on. The d block's outer cores and the heavier p block's d shells are correlated, and other cores are frozen. On 14 small reactions of ours, the local approximation was 0.014 eV (0.6% of their mean size) from canonical CCSD(T) on average, and at most 0.04 eV (3%), and bound every complex a little too weakly.", "charges_and_bond_orders": "Charges, Wiberg's bond orders (both in intrinsic atomic orbitals) and frontier levels are ωB97M-V's in SMD. Atoms are numbered by their lines in that point's own structure, and angles are in degrees.", "free_energies": "A free energy adds to each method's energy the zero-point and thermal terms of a rigid rotor and harmonic oscillator, with Grimme's free-rotor entropy for soft modes, at 1 mol/L. Each state is the lowest arrangement that was found for it, with no symmetry number or entropy of conformers, so values are for one bond. Changes of conformer and of hydrogen bonds, the moves of protons away from an intermediate's centre or within the reactants' and products' complexes, and a metal's uptake of water are all taken to be fast.", "barriers_and_rates": "The barrier is the largest rise in free energy along the path, from the separate reactants, their complex, or any intermediate that is reached before that rise's top. B3LYP-D4, with estimated thermal terms, judges which minima off the path are so reached. But where such a minimum seemed deep enough to raise the barrier, and its way in lay within about 30 kJ/mol of that top, ωB97M-V at 25 °C settles it for all methods. Every method's barrier is along the path that is lowest by ωB97M-V, which needn't be its own lowest. Rates are Eyring's, with no tunnelling or recrossing. The continuum is that of pure water at 25 °C at every temperature, which is a rough stand-in for a hot or concentrated bath, and its own entropy is counted in the energy. Bringing molecules together costs a gas's entropy here, so a barrier from the separate reactants probably grows too fast with temperature, by roughly 15 kJ/mol in 100 K, and these rates give no reliable activation energy."}, "known_errors": "These calculations missed their check against measurements, in every method. On 31 measured rates of molecules in water, ωB97M-V's barriers are 13 kJ/mol (17%) off on average, which is over a hundredfold in rate. It orders 49 of 53 clearly different pairs of molecules' rates rightly, but its differences are about as far off as the measured ones are large. Against 19 etch rates of Si, Ge and their compounds, each taken as one site's barrier, it's 27 kJ/mol (30%) off, and orders only 16 of 21 clear pairs rightly, so it doesn't predict selectivities. Its 22 activation energies are 30 kJ/mol (51%) too low on average. No molecule tested an oxidation, fluoride's attack on Si, or any bond of Si or Ge but Si–O, and nothing tested HfO₂, ZrO₂, a low-k film or any III–V compound but AlN. For Si–Si and Si–H bonds, ωB97M-V's barriers are 4 kJ/mol (5%) off on average against five etch rates of silicon, in baths with no oxidant. In our own tests, three new searches in place of the one, with an earlier and less thorough way of following them up, moved 102 barriers by 4 kJ/mol (6%) on average, 13 of them by over 10, and by at most 26. Converging and vibrating the structures again in a triple-zeta basis on every atom moved 21 smaller cases' barriers by 1.2 kJ/mol (1.4%) on average, and by at most 4. The forces leave out the grid's response. Adding it, on a finer grid, moved 34 structures' free energies by 0.3 kJ/mol on average (0.4% of a typical barrier), and by at most 3.", "separate_reactants": {"about": "The zero of every level is the cluster alone at 1 mol/L, and the etchant together with its waters at 1 mol/L, each in the continuum.", "cluster": {"centre": "Si2", "centre's_charge": 1.71, "centre's_neighbours": [{"atoms": "Si2–Si5", "group": "SiH(Si)(Si), which leaves", "length_ang": 2.321, "bond_order": 0.93, "charge": -0.08}, {"atoms": "Si2–F1", "group": "F", "length_ang": 1.605, "bond_order": 0.64, "charge": -0.58, "hydrogen_bonds_accepted": 0, "angle_from_the_leaving_atom": 113}, {"atoms": "Si2–F3", "group": "F", "length_ang": 1.605, "bond_order": 0.65, "charge": -0.57, "hydrogen_bonds_accepted": 0, "angle_from_the_leaving_atom": 114}, {"atoms": "Si2–F4", "group": "F", "length_ang": 1.605, "bond_order": 0.65, "charge": -0.57, "hydrogen_bonds_accepted": 0, "angle_from_the_leaving_atom": 114}], "highest_filled_eV": -10.146, "lowest_empty_eV": 0.851}, "etchant_with_its_waters": {"molecules": "F⁻ + 3 H₂O", "highest_filled_eV": -11.043, "imaginary_modes_counted_as_real_per_cm": ["44i"]}}, "mechanism": "associative: the centre takes a new group, and the bond breaks afterwards", "lowest_path_found": [{"point": "held point 1", "what": "No lower saddle was found for this part, in which Si2–F8 forms. In its place this is the structure relaxed with Si2–F8 held apart, from which DFT falls to the bonded side when it's let go.", "force_left_on_that_bond_eV_per_ang": 0.12, "free_energy_at_25_C_kJ_per_mol": {"ωB97M-V": 27.6, "PBE0-D3(BJ)": 35.4, "r²SCAN-D4": 28.2, "LC-ωPBE-D3(BJ)": 33.4, "CCSD(T)": 33.1, "ωB97M-V in C-PCM": 35.7}, "energy_without_thermal_terms_by_ωB97M-V_kJ_per_mol": -37.7, "centre": "Si2", "centre's_charge": 1.7, "centre's_neighbours": [{"atoms": "Si2–Si5", "group": "SiH(Si)(Si), which leaves", "length_ang": 2.327, "bond_order": 0.93, "charge": -0.06}, {"atoms": "Si2–F1", "group": "F", "length_ang": 1.607, "bond_order": 0.64, "charge": -0.58, "hydrogen_bonds_accepted": 0, "angle_from_the_leaving_atom": 115}, {"atoms": "Si2–F3", "group": "F", "length_ang": 1.605, "bond_order": 0.64, "charge": -0.58, "hydrogen_bonds_accepted": 0, "angle_from_the_leaving_atom": 116}, {"atoms": "Si2–F4", "group": "F", "length_ang": 1.609, "bond_order": 0.64, "charge": -0.58, "hydrogen_bonds_accepted": 0, "angle_from_the_leaving_atom": 113}, {"atoms": "Si2–F8", "group": "F", "length_ang": 3.676, "bond_order": 0, "charge": -0.67, "hydrogen_bonds_accepted": 3, "angle_from_the_leaving_atom": 55}], "other_imaginary_modes_counted_as_real_per_cm": ["17i"]}, {"point": "intermediate 1", "what": "an adduct", "molecules": "Si₄H₇F₄⁻ + 3 H₂O", "free_energy_at_25_C_kJ_per_mol": {"ωB97M-V": -29.1, "PBE0-D3(BJ)": -22.7, "r²SCAN-D4": -28.7, "LC-ωPBE-D3(BJ)": -22.1, "CCSD(T)": -24.0, "ωB97M-V in C-PCM": -28.5}, "energy_without_thermal_terms_by_ωB97M-V_kJ_per_mol": -100.7, "centre": "Si2", "centre's_charge": 1.71, "centre's_neighbours": [{"atoms": "Si2–Si5", "group": "SiH(Si)(Si), which leaves", "length_ang": 2.343, "bond_order": 0.87, "charge": -0.1}, {"atoms": "Si2–F1", "group": "F", "length_ang": 1.699, "bond_order": 0.52, "charge": -0.64, "hydrogen_bonds_accepted": 0, "angle_from_the_leaving_atom": 93}, {"atoms": "Si2–F3", "group": "F", "length_ang": 1.642, "bond_order": 0.6, "charge": -0.6, "hydrogen_bonds_accepted": 0, "angle_from_the_leaving_atom": 123}, {"atoms": "Si2–F4", "group": "F", "length_ang": 1.641, "bond_order": 0.6, "charge": -0.6, "hydrogen_bonds_accepted": 0, "angle_from_the_leaving_atom": 124}, {"atoms": "Si2–F8", "group": "F", "length_ang": 1.761, "bond_order": 0.43, "charge": -0.61, "hydrogen_bonds_accepted": 2, "angle_from_the_leaving_atom": 89}]}, {"point": "saddle 1", "what": "Between the two ends of its descents, Si2–O9 forms.", "unstable_mode_per_cm": "68i", "that_mode_mostly_changes": ["Si2–O9"], "free_energy_at_25_C_kJ_per_mol": {"ωB97M-V": -10.2, "PBE0-D3(BJ)": 1.9, "r²SCAN-D4": -8.9, "LC-ωPBE-D3(BJ)": 1.0, "CCSD(T)": 0.7, "ωB97M-V in C-PCM": -15.2}, "energy_without_thermal_terms_by_ωB97M-V_kJ_per_mol": -83.4, "centre": "Si2", "centre's_charge": 1.71, "centre's_neighbours": [{"atoms": "Si2–Si5", "group": "SiH(Si)(Si), which leaves", "length_ang": 2.36, "bond_order": 0.85, "charge": -0.08}, {"atoms": "Si2–F1", "group": "F", "length_ang": 1.703, "bond_order": 0.5, "charge": -0.64, "hydrogen_bonds_accepted": 0, "angle_from_the_leaving_atom": 90}, {"atoms": "Si2–F3", "group": "F", "length_ang": 1.661, "bond_order": 0.57, "charge": -0.61, "hydrogen_bonds_accepted": 0, "angle_from_the_leaving_atom": 153}, {"atoms": "Si2–F4", "group": "F", "length_ang": 1.654, "bond_order": 0.56, "charge": -0.62, "hydrogen_bonds_accepted": 0, "angle_from_the_leaving_atom": 106}, {"atoms": "Si2–F8", "group": "F", "length_ang": 1.737, "bond_order": 0.47, "charge": -0.62, "hydrogen_bonds_accepted": 1, "angle_from_the_leaving_atom": 90}, {"atoms": "Si2–O9", "group": "OH₂", "length_ang": 2.654, "bond_order": 0.11, "charge": -0.79, "hydrogen_bonds_accepted": 0, "angle_from_the_leaving_atom": 80}], "other_imaginary_modes_counted_as_real_per_cm": ["7i"]}, {"point": "intermediate 2", "what": "an adduct", "molecules": "Si₄H₉OF₄⁻ + 2 H₂O", "free_energy_at_25_C_kJ_per_mol": {"ωB97M-V": -15.3, "PBE0-D3(BJ)": -4.4, "r²SCAN-D4": -15.9, "LC-ωPBE-D3(BJ)": -5.8, "CCSD(T)": -0.5, "ωB97M-V in C-PCM": -16.8}, "energy_without_thermal_terms_by_ωB97M-V_kJ_per_mol": -97.2, "centre": "Si2", "centre's_charge": 1.72, "centre's_neighbours": [{"atoms": "Si2–Si5", "group": "SiH(Si)(Si), which leaves", "length_ang": 2.401, "bond_order": 0.78, "charge": -0.12}, {"atoms": "Si2–F1", "group": "F", "length_ang": 1.736, "bond_order": 0.46, "charge": -0.62, "hydrogen_bonds_accepted": 1, "angle_from_the_leaving_atom": 92}, {"atoms": "Si2–F3", "group": "F", "length_ang": 1.692, "bond_order": 0.52, "charge": -0.64, "hydrogen_bonds_accepted": 0, "angle_from_the_leaving_atom": 94}, {"atoms": "Si2–F4", "group": "F", "length_ang": 1.707, "bond_order": 0.5, "charge": -0.65, "hydrogen_bonds_accepted": 0, "angle_from_the_leaving_atom": 90}, {"atoms": "Si2–F8", "group": "F", "length_ang": 1.695, "bond_order": 0.52, "charge": -0.64, "hydrogen_bonds_accepted": 0, "angle_from_the_leaving_atom": 174}, {"atoms": "Si2–O10", "group": "OH₂", "length_ang": 2.0, "bond_order": 0.34, "charge": -0.71, "hydrogen_bonds_accepted": 0, "angle_from_the_leaving_atom": 89}]}, {"point": "saddle 2", "what": "Between the two ends of its descents, Si2–Si5 breaks.", "unstable_mode_per_cm": "48i", "that_mode_mostly_changes": ["Si2–Si5"], "free_energy_at_25_C_kJ_per_mol": {"ωB97M-V": 24.7, "PBE0-D3(BJ)": 35.4, "r²SCAN-D4": 20.1, "LC-ωPBE-D3(BJ)": 52.6, "CCSD(T)": 37.1, "ωB97M-V in C-PCM": 21.3}, "energy_without_thermal_terms_by_ωB97M-V_kJ_per_mol": -51.5, "centre": "Si2", "centre's_charge": 2.04, "centre's_neighbours": [{"atoms": "Si2–Si5", "group": "SiH(Si)(Si), which leaves", "length_ang": 3.481, "bond_order": 0.11, "charge": -0.44}, {"atoms": "Si2–F1", "group": "F", "length_ang": 1.648, "bond_order": 0.57, "charge": -0.61, "hydrogen_bonds_accepted": 0, "angle_from_the_leaving_atom": 84}, {"atoms": "Si2–F3", "group": "F", "length_ang": 1.648, "bond_order": 0.57, "charge": -0.61, "hydrogen_bonds_accepted": 0, "angle_from_the_leaving_atom": 75}, {"atoms": "Si2–F4", "group": "F", "length_ang": 1.624, "bond_order": 0.59, "charge": -0.6, "hydrogen_bonds_accepted": 0, "angle_from_the_leaving_atom": 175}, {"atoms": "Si2–F8", "group": "F", "length_ang": 1.65, "bond_order": 0.58, "charge": -0.6, "hydrogen_bonds_accepted": 0, "angle_from_the_leaving_atom": 80}, {"atoms": "Si2–O10", "group": "OH₂", "length_ang": 1.794, "bond_order": 0.5, "charge": -0.72, "hydrogen_bonds_accepted": 0, "angle_from_the_leaving_atom": 82}]}, {"point": "intermediate 3", "what": "an intermediate with the bond broken and a new group on the centre", "molecules": "SiH₂OF₄ + Si₃H₇⁻ + 2 H₂O", "free_energy_at_25_C_kJ_per_mol": {"ωB97M-V": 6.4, "PBE0-D3(BJ)": 10.0, "r²SCAN-D4": -3.4, "LC-ωPBE-D3(BJ)": 29.9, "CCSD(T)": 15.1, "ωB97M-V in C-PCM": 3.8}, "energy_without_thermal_terms_by_ωB97M-V_kJ_per_mol": -62.1, "centre": "Si2", "centre's_charge": 2.08, "centre's_neighbours": [{"atoms": "Si2–Si5", "group": "SiH(Si)(Si), which leaves", "length_ang": 5.24, "bond_order": 0, "charge": -0.42}, {"atoms": "Si2–F1", "group": "F", "length_ang": 1.628, "bond_order": 0.61, "charge": -0.6, "hydrogen_bonds_accepted": 0, "angle_from_the_leaving_atom": 158}, {"atoms": "Si2–F3", "group": "F", "length_ang": 1.672, "bond_order": 0.54, "charge": -0.64, "hydrogen_bonds_accepted": 0, "angle_from_the_leaving_atom": 80}, {"atoms": "Si2–F4", "group": "F", "length_ang": 1.673, "bond_order": 0.54, "charge": -0.64, "hydrogen_bonds_accepted": 0, "angle_from_the_leaving_atom": 97}, {"atoms": "Si2–F8", "group": "F", "length_ang": 1.627, "bond_order": 0.61, "charge": -0.6, "hydrogen_bonds_accepted": 0, "angle_from_the_leaving_atom": 83}, {"atoms": "Si2–O10", "group": "OH₂", "length_ang": 1.705, "bond_order": 0.59, "charge": -0.74, "hydrogen_bonds_accepted": 0, "angle_from_the_leaving_atom": 40}]}, {"point": "saddle 3", "what": "Between the two ends of its descents, H19 moves from O9 to Si5 and H21 moves from O10 to O9.", "unstable_mode_per_cm": "461i", "that_mode_mostly_changes": ["O9–H21", "O10–H21"], "free_energy_at_25_C_kJ_per_mol": {"ωB97M-V": 4.6, "PBE0-D3(BJ)": 6.8, "r²SCAN-D4": -7.6, "LC-ωPBE-D3(BJ)": 26.3, "CCSD(T)": 13.9, "ωB97M-V in C-PCM": 1.8}, "energy_without_thermal_terms_by_ωB97M-V_kJ_per_mol": -57.9, "note": "By ωB97M-V, with the thermal terms, it lies under a neighbouring minimum, and so is no barrier from that side.", "centre": "Si2", "centre's_charge": 2.07, "centre's_neighbours": [{"atoms": "Si2–Si5", "group": "SiH(Si)(Si), which leaves", "length_ang": 5.245, "bond_order": 0, "charge": -0.41}, {"atoms": "Si2–F1", "group": "F", "length_ang": 1.631, "bond_order": 0.6, "charge": -0.6, "hydrogen_bonds_accepted": 0, "angle_from_the_leaving_atom": 158}, {"atoms": "Si2–F3", "group": "F", "length_ang": 1.677, "bond_order": 0.53, "charge": -0.64, "hydrogen_bonds_accepted": 0, "angle_from_the_leaving_atom": 81}, {"atoms": "Si2–F4", "group": "F", "length_ang": 1.677, "bond_order": 0.53, "charge": -0.64, "hydrogen_bonds_accepted": 0, "angle_from_the_leaving_atom": 98}, {"atoms": "Si2–F8", "group": "F", "length_ang": 1.63, "bond_order": 0.6, "charge": -0.6, "hydrogen_bonds_accepted": 0, "angle_from_the_leaving_atom": 83}, {"atoms": "Si2–O10", "group": "OH₂", "length_ang": 1.692, "bond_order": 0.61, "charge": -0.78, "hydrogen_bonds_accepted": 0, "angle_from_the_leaving_atom": 39}], "other_changing_bonds": [{"atoms": "Si5–H19", "length_ang": 2.212, "bond_order": 0.2}, {"atoms": "O9–H19", "length_ang": 1.03, "bond_order": 0.67}, {"atoms": "O9–H21", "length_ang": 1.25, "bond_order": 0.38}, {"atoms": "O10–H21", "length_ang": 1.166, "bond_order": 0.45}]}, {"point": "the products' complex", "molecules": "SiHOF₄⁻ + Si₃H₈ + 2 H₂O", "free_energy_at_25_C_kJ_per_mol": {"ωB97M-V": -126.7, "PBE0-D3(BJ)": -102.4, "r²SCAN-D4": -122.1, "LC-ωPBE-D3(BJ)": -110.1, "CCSD(T)": -122.3, "ωB97M-V in C-PCM": -128.5}, "energy_without_thermal_terms_by_ωB97M-V_kJ_per_mol": -197.9, "centre": "Si2", "centre's_charge": 2.04, "centre's_neighbours": [{"atoms": "Si2–Si5", "group": "SiH₂(Si)(Si), which leaves", "length_ang": 4.517, "bond_order": 0, "charge": 0.19}, {"atoms": "Si2–F1", "group": "F", "length_ang": 1.642, "bond_order": 0.59, "charge": -0.61, "hydrogen_bonds_accepted": 0}, {"atoms": "Si2–F3", "group": "F", "length_ang": 1.691, "bond_order": 0.52, "charge": -0.65, "hydrogen_bonds_accepted": 0}, {"atoms": "Si2–F4", "group": "F", "length_ang": 1.725, "bond_order": 0.48, "charge": -0.63, "hydrogen_bonds_accepted": 1}, {"atoms": "Si2–F8", "group": "F", "length_ang": 1.64, "bond_order": 0.58, "charge": -0.61, "hydrogen_bonds_accepted": 0}, {"atoms": "Si2–O11", "group": "OH", "length_ang": 1.642, "bond_order": 0.75, "charge": -0.94, "hydrogen_bonds_accepted": 0}]}], "barrier": {"at_25_C_kJ_per_mol": {"ωB97M-V": 53.8, "PBE0-D3(BJ)": 58.1, "r²SCAN-D4": 48.8, "LC-ωPBE-D3(BJ)": 74.7, "CCSD(T)": 61.1, "ωB97M-V in C-PCM": 49.8}, "range_over_the_methods_kJ_per_mol": 25.9, "that_range_as_percent_of_ωB97M-V's_barrier": 48, "by_ωB97M-V_it_runs": "from intermediate 1 to saddle 2", "its_parts_by_ωB97M-V_kJ_per_mol": {"energy_in_a_vacuum": 53.1, "the_continuum": -3.9, "zero_point_energy": -0.7, "thermal_enthalpy": -5.5, "minus_T_times_entropy": 10.8}, "the_same_rise_by_the_structures'_B3LYP-D4_kJ_per_mol": 76.8}, "rates": [{"celsius": 25, "barrier_by_ωB97M-V_kJ_per_mol": 53.8, "log10_of_the_rate_per_second_with_1_mol_per_L_of_etchant": {"ωB97M-V": 3.4, "PBE0-D3(BJ)": 2.6, "r²SCAN-D4": 4.2, "LC-ωPBE-D3(BJ)": -0.3, "CCSD(T)": 2.1, "ωB97M-V in C-PCM": 4.1}}, {"celsius": 80, "barrier_by_ωB97M-V_kJ_per_mol": 55.5, "log10_of_the_rate_per_second_with_1_mol_per_L_of_etchant": {"ωB97M-V": 4.7, "PBE0-D3(BJ)": 4.0, "r²SCAN-D4": 5.4, "LC-ωPBE-D3(BJ)": 1.6, "CCSD(T)": 3.6, "ωB97M-V in C-PCM": 5.3}}], "no_reactants'_complex": "By ωB97M-V at 25 °C, the lowest that was found lies above both the separate reactants and a saddle or held point that leads on from it, so it's left out, and the path starts from the separate reactants.", "another_path": {"mechanism": "associative: the centre takes a new group, and the bond breaks afterwards", "points": ["held point 1", "intermediate 1", "saddle 1", "intermediate 2", {"point": "saddle 4", "what": "Between the two ends of its descents, Si2–Si5 breaks and H23 moves from O10 to O9.", "unstable_mode_per_cm": "36i", "that_mode_mostly_changes": ["Si2–Si5"], "free_energy_at_25_C_kJ_per_mol": {"ωB97M-V": 29.5, "PBE0-D3(BJ)": 37.6, "r²SCAN-D4": 21.5, "LC-ωPBE-D3(BJ)": 55.0, "CCSD(T)": 43.6, "ωB97M-V in C-PCM": 26.3}, "energy_without_thermal_terms_by_ωB97M-V_kJ_per_mol": -46.0, "centre": "Si2", "centre's_charge": 2.04, "centre's_neighbours": [{"atoms": "Si2–Si5", "group": "SiH(Si)(Si), which leaves", "length_ang": 3.5, "bond_order": 0.1, "charge": -0.43}, {"atoms": "Si2–F1", "group": "F", "length_ang": 1.647, "bond_order": 0.57, "charge": -0.61, "hydrogen_bonds_accepted": 0, "angle_from_the_leaving_atom": 89}, {"atoms": "Si2–F3", "group": "F", "length_ang": 1.623, "bond_order": 0.6, "charge": -0.6, "hydrogen_bonds_accepted": 0, "angle_from_the_leaving_atom": 171}, {"atoms": "Si2–F4", "group": "F", "length_ang": 1.652, "bond_order": 0.56, "charge": -0.61, "hydrogen_bonds_accepted": 0, "angle_from_the_leaving_atom": 72}, {"atoms": "Si2–F8", "group": "F", "length_ang": 1.648, "bond_order": 0.58, "charge": -0.61, "hydrogen_bonds_accepted": 0, "angle_from_the_leaving_atom": 80}, {"atoms": "Si2–O10", "group": "OH₂", "length_ang": 1.783, "bond_order": 0.5, "charge": -0.71, "hydrogen_bonds_accepted": 0, "angle_from_the_leaving_atom": 79}], "other_changing_bonds": [{"atoms": "O9–H23", "length_ang": 1.36, "bond_order": 0.29}, {"atoms": "O10–H23", "length_ang": 1.094, "bond_order": 0.54}]}, {"point": "intermediate 4", "what": "an intermediate with the bond broken and a new group on the centre", "molecules": "SiHOF₄⁻ + Si₃H₇⁻ + H₃O⁺ + H₂O", "free_energy_at_25_C_kJ_per_mol": {"ωB97M-V": 12.1, "PBE0-D3(BJ)": 15.2, "r²SCAN-D4": 2.6, "LC-ωPBE-D3(BJ)": 35.6, "CCSD(T)": 22.3, "ωB97M-V in C-PCM": 13.4}, "energy_without_thermal_terms_by_ωB97M-V_kJ_per_mol": -60.2, "centre": "Si2", "centre's_charge": 2.06, "centre's_neighbours": [{"atoms": "Si2–Si5", "group": "SiH(Si)(Si), which leaves", "length_ang": 5.352, "bond_order": 0, "charge": -0.42}, {"atoms": "Si2–F1", "group": "F", "length_ang": 1.635, "bond_order": 0.6, "charge": -0.6, "hydrogen_bonds_accepted": 0, "angle_from_the_leaving_atom": 148}, {"atoms": "Si2–F3", "group": "F", "length_ang": 1.683, "bond_order": 0.52, "charge": -0.65, "hydrogen_bonds_accepted": 0, "angle_from_the_leaving_atom": 104}, {"atoms": "Si2–F4", "group": "F", "length_ang": 1.688, "bond_order": 0.52, "charge": -0.65, "hydrogen_bonds_accepted": 0, "angle_from_the_leaving_atom": 75}, {"atoms": "Si2–F8", "group": "F", "length_ang": 1.635, "bond_order": 0.6, "charge": -0.6, "hydrogen_bonds_accepted": 0, "angle_from_the_leaving_atom": 92}, {"atoms": "Si2–O10", "group": "OH", "length_ang": 1.677, "bond_order": 0.66, "charge": -0.84, "hydrogen_bonds_accepted": 1, "angle_from_the_leaving_atom": 34}], "imaginary_modes_counted_as_real_per_cm": ["12i"]}, {"point": "saddle 5", "what": "Between the two ends of its descents, H20 moves from O9 to Si5 and H24 moves from O11 to O9.", "unstable_mode_per_cm": "523i", "that_mode_mostly_changes": ["O9–H24", "O11–H24"], "free_energy_at_25_C_kJ_per_mol": {"ωB97M-V": 7.9, "PBE0-D3(BJ)": 9.3, "r²SCAN-D4": -4.5, "LC-ωPBE-D3(BJ)": 29.1, "CCSD(T)": 19.0, "ωB97M-V in C-PCM": 7.9}, "energy_without_thermal_terms_by_ωB97M-V_kJ_per_mol": -58.1, "note": "By ωB97M-V, with the thermal terms, it lies under a neighbouring minimum, and so is no barrier from that side.", "centre": "Si2", "centre's_charge": 2.06, "centre's_neighbours": [{"atoms": "Si2–Si5", "group": "SiH(Si)(Si), which leaves", "length_ang": 5.357, "bond_order": 0, "charge": -0.4}, {"atoms": "Si2–F1", "group": "F", "length_ang": 1.636, "bond_order": 0.59, "charge": -0.61, "hydrogen_bonds_accepted": 0, "angle_from_the_leaving_atom": 147}, {"atoms": "Si2–F3", "group": "F", "length_ang": 1.685, "bond_order": 0.52, "charge": -0.65, "hydrogen_bonds_accepted": 0, "angle_from_the_leaving_atom": 104}, {"atoms": "Si2–F4", "group": "F", "length_ang": 1.692, "bond_order": 0.52, "charge": -0.65, "hydrogen_bonds_accepted": 0, "angle_from_the_leaving_atom": 76}, {"atoms": "Si2–F8", "group": "F", "length_ang": 1.636, "bond_order": 0.59, "charge": -0.6, "hydrogen_bonds_accepted": 0, "angle_from_the_leaving_atom": 94}, {"atoms": "Si2–O10", "group": "OH", "length_ang": 1.672, "bond_order": 0.67, "charge": -0.85, "hydrogen_bonds_accepted": 1, "angle_from_the_leaving_atom": 33}], "other_changing_bonds": [{"atoms": "Si5–H20", "length_ang": 2.19, "bond_order": 0.22}, {"atoms": "O9–H20", "length_ang": 1.037, "bond_order": 0.65}, {"atoms": "O9–H24", "length_ang": 1.225, "bond_order": 0.4}, {"atoms": "O11–H24", "length_ang": 1.192, "bond_order": 0.43}]}, "the products' complex"], "barrier_at_25_C_kJ_per_mol": {"ωB97M-V": 58.6, "PBE0-D3(BJ)": 60.3, "r²SCAN-D4": 50.2, "LC-ωPBE-D3(BJ)": 77.2, "CCSD(T)": 67.6, "ωB97M-V in C-PCM": 54.8}}, "other_minima": [{"point": "intermediate 5", "what": "an adduct", "molecules": "Si₄H₈OF₃⁻ + HF + 2 H₂O", "free_energy_at_25_C_kJ_per_mol": {"ωB97M-V": -7.7, "PBE0-D3(BJ)": -7.4, "r²SCAN-D4": -11.2, "LC-ωPBE-D3(BJ)": -6.1, "CCSD(T)": 0.8, "ωB97M-V in C-PCM": -14.7}, "energy_without_thermal_terms_by_ωB97M-V_kJ_per_mol": -81.8, "centre": "Si2", "centre's_charge": 1.68, "centre's_neighbours": [{"atoms": "Si2–Si5", "group": "SiH(Si)(Si), which leaves", "length_ang": 2.348, "bond_order": 0.86, "charge": -0.1}, {"atoms": "Si2–F1", "group": "F", "length_ang": 1.744, "bond_order": 0.45, "charge": -0.63, "hydrogen_bonds_accepted": 1, "angle_from_the_leaving_atom": 90}, {"atoms": "Si2–F3", "group": "F", "length_ang": 1.648, "bond_order": 0.59, "charge": -0.6, "hydrogen_bonds_accepted": 0, "angle_from_the_leaving_atom": 122}, {"atoms": "Si2–F4", "group": "F", "length_ang": 1.724, "bond_order": 0.49, "charge": -0.66, "hydrogen_bonds_accepted": 0, "angle_from_the_leaving_atom": 91}, {"atoms": "Si2–O10", "group": "OH", "length_ang": 1.684, "bond_order": 0.69, "charge": -0.88, "hydrogen_bonds_accepted": 1, "angle_from_the_leaving_atom": 123}]}], "net_reaction": {"about": "That bond's reaction with the neutral reagent, between separate molecules in the continuum with no explicit water, each at 1 mol/L but for water, which is pure. Against eight measured equilibria, ωB97M-V's net reactions are 28 kJ/mol (109%) too favourable for the four in which HF replaces a borate's OH, and 6 (47%) off on average for the rest. Against the NBS tables (Wagman et al., J. Phys. Chem. Ref. Data 11, Suppl. 2, 1982), ωB97M-V in SMD hydrates a lone HF 14 kJ/mol (43%) too weakly, and a water 4 kJ/mol (16%) too strongly, which by itself makes the side with HF too high.", "smiles": "F + F[Si](F)(F)[SiH]([SiH3])[SiH3] >> F[Si](F)(F)F + [SiH3][SiH2][SiH3]", "free_energy_at_25_C_kJ_per_mol": {"ωB97M-V": -123.1, "PBE0-D3(BJ)": -105.1, "r²SCAN-D4": -124.6, "LC-ωPBE-D3(BJ)": -107.3, "CCSD(T)": -126.7, "ωB97M-V in C-PCM": -125.6}, "energy_without_thermal_terms_by_ωB97M-V_kJ_per_mol": -112.0}, "other_saddles_or_held_points": {"about": "These are the structures' own B3LYP-D4 energies, with no thermal terms, above the separate reactants. None is on the paths above.", "list": [{"between": ["the reactants' complex", "an adduct"], "is_a_saddle": false, "energy_kJ_per_mol": -24.5, "changing_bonds_ang": ["Si–O 3.37"]}, {"between": ["intermediate 5", "an adduct"], "is_a_saddle": true, "energy_kJ_per_mol": -20.4, "changing_bonds_ang": ["Si–F 2.14", "F–H 1.19", "O–H 1.16"]}, {"between": ["intermediate 2", "an adduct"], "is_a_saddle": true, "energy_kJ_per_mol": -18.0, "changing_bonds_ang": ["O–H 1.44", "O–H 2.23", "O–H 1.07"]}, {"between": ["intermediate 4", "an adduct"], "is_a_saddle": true, "energy_kJ_per_mol": 10.8, "changing_bonds_ang": ["Si–Si 3.48", "O–H 1.12", "O–H 1.33"]}]}, "starts_in_the_search": 7998, "series": ["SiF₃ bound to a larger piece of Si or SiGe, in which what changes is the group that leaves", "SiF₃–SiH(SiH₃)₂ with each etchant"], "structures_ang": {"the separate cluster": ["F -1.877 -1.024 -1.741", "Si -0.274 -1.018 -1.811", "F 0.135 -2.561 -1.978", "F 0.072 -0.350 -3.229", "Si 0.701 0.040 0.011", "Si 0.075 -1.179 1.920", "Si -0.079 2.257 0.021", "H 2.165 -0.032 -0.237", "H 0.531 -2.586 1.795", "H -1.403 -1.144 2.047", "H 0.693 -0.558 3.118", "H 0.526 2.979 1.167", "H -1.556 2.243 0.164", "H 0.292 2.932 -1.248"], "held point 1": ["F 1.697 2.327 2.030", "Si 1.976 1.812 0.533", "F 1.015 2.705 -0.391", "F 3.451 2.361 0.200", "Si 1.788 -0.489 0.243", "Si 0.457 -1.426 1.932", "Si 1.100 -0.937 -1.954", "F -1.134 0.001 -0.219", "O -2.777 -2.001 -0.412", "O -1.719 1.915 1.464", "O -2.052 1.551 -2.122", "H 3.204 -0.922 0.434", "H -0.381 -0.416 2.619", "H -0.393 -2.503 1.371", "H 1.356 -2.037 2.950", "H 0.105 -2.035 -1.971", "H 2.287 -1.388 -2.734", "H 0.558 0.267 -2.623", "H -2.132 -1.246 -0.324", "H -2.369 -2.725 0.083", "H -1.414 1.630 2.337", "H -1.487 1.160 0.859", "H -1.675 0.950 -1.426", "H -1.460 1.445 -2.880"], "intermediate 1": ["F -3.729 0.340 -1.293", "Si -2.439 0.159 -0.201", "F -2.900 1.516 0.601", "F -3.116 -1.204 0.415", "Si -0.828 0.183 -1.901", "Si 0.897 -1.355 -1.498", "Si 0.124 2.327 -1.972", "F -1.140 -0.026 0.974", "O -0.239 -2.394 2.216", "O 1.072 1.216 2.004", "O 2.269 -1.180 2.669", "H -1.424 -0.089 -3.239", "H 0.363 -2.703 -1.172", "H 1.765 -1.485 -2.700", "H 1.745 -0.901 -0.366", "H 0.762 2.647 -0.667", "H 1.168 2.419 -3.029", "H -0.906 3.364 -2.250", "H -0.669 -1.644 1.766", "H 0.666 -2.057 2.401", "H 0.257 0.869 1.585", "H 1.510 1.722 1.303", "H 1.930 -0.288 2.410", "H 2.861 -1.437 1.945"], "saddle 1": ["F 1.412 -1.044 -2.197", "Si 1.383 0.390 -1.279", "F 3.038 0.309 -1.157", "F 1.222 1.381 -2.593", "Si -0.810 -0.102 -0.558", "Si -1.365 -2.371 -0.717", "Si -2.299 1.038 -1.971", "F 1.443 1.722 -0.165", "O 1.922 -1.197 0.779", "O 0.728 -0.461 3.157", "O 0.890 2.184 2.456", "H -1.113 0.357 0.828", "H -1.329 -2.817 -2.137", "H -2.741 -2.640 -0.209", "H -0.434 -3.240 0.052", "H -2.082 2.511 -1.922", "H -2.105 0.607 -3.383", "H -3.728 0.791 -1.627", "H 2.853 -0.956 0.890", "H 1.497 -0.963 1.640", "H -0.201 -0.735 3.137", "H 0.709 0.512 2.976", "H 0.053 2.669 2.500", "H 1.059 2.057 1.498"], "intermediate 2": ["F -1.788 -0.827 -0.503", "Si -1.660 -0.539 1.204", "F -2.059 -2.143 1.563", "F -1.562 -0.085 2.847", "Si 0.703 -0.964 1.176", "Si 1.544 -1.791 -0.851", "Si 2.067 0.871 1.705", "F -3.285 -0.056 1.194", "O -0.133 2.056 -1.464", "O -1.300 1.382 0.781", "O -1.274 0.100 -2.982", "H 1.071 -1.998 2.199", "H 2.960 -2.253 -0.753", "H 1.510 -0.747 -1.913", "H 0.752 -2.949 -1.356", "H 3.493 0.490 1.925", "H 1.614 1.568 2.942", "H 2.064 1.885 0.612", "H -0.851 1.618 -0.095", "H -0.440 1.386 -2.126", "H -2.111 1.915 0.823", "H -0.643 -0.494 -3.415", "H -1.497 -0.341 -2.134", "H 0.823 1.915 -1.379"], "saddle 2": ["F -1.014 -2.329 -1.658", "Si -0.227 -2.298 -0.210", "F 0.458 -1.663 1.147", "F 0.335 -3.820 -0.134", "Si -1.286 1.017 -0.119", "Si 0.373 2.403 0.815", "Si -2.446 0.618 1.889", "F -1.663 -2.469 0.583", "O 0.442 0.108 -2.916", "O 1.145 -1.582 -1.118", "O 3.024 -0.359 0.165", "H -2.194 2.139 -0.610", "H -0.016 3.445 1.822", "H 1.418 1.594 1.529", "H 1.146 3.158 -0.223", "H -3.692 -0.190 1.696", "H -2.907 1.831 2.641", "H -1.633 -0.150 2.882", "H 0.919 -1.009 -1.931", "H -0.082 -0.239 -3.656", "H 2.627 0.340 0.716", "H -0.223 0.451 -2.267", "H 1.881 -1.106 -0.596", "H 3.614 0.111 -0.447"], "intermediate 3": ["F -2.026 1.766 3.767", "Si -1.242 1.647 2.345", "F -2.654 1.975 1.510", "F 0.175 1.232 3.130", "Si 0.013 -0.267 -2.368", "Si 1.516 -2.068 -2.175", "Si 1.425 1.307 -1.325", "F -0.553 3.000 1.759", "O -2.560 -0.589 -0.378", "O -1.165 0.159 1.516", "O 0.702 -1.558 1.743", "H 0.318 0.099 -3.812", "H 2.946 -1.879 -2.586", "H 1.075 -3.295 -2.913", "H 1.616 -2.526 -0.747", "H 2.806 1.489 -1.883", "H 1.643 0.977 0.117", "H 0.848 2.690 -1.314", "H -1.887 -0.511 -1.132", "H -3.267 0.040 -0.599", "H -1.825 -0.133 0.720", "H -0.387 -0.507 1.627", "H 1.503 -1.171 2.133", "H 0.981 -1.873 0.864"], "saddle 3": ["F -2.040 1.860 3.746", "Si -1.245 1.722 2.328", "F -2.656 2.056 1.485", "F 0.170 1.339 3.143", "Si 0.069 -0.283 -2.337", "Si 1.596 -2.065 -2.168", "Si 1.472 1.324 -1.337", "F -0.553 3.071 1.729", "O -2.465 -0.527 -0.363", "O -1.165 0.238 1.519", "O 0.772 -1.469 1.773", "H 0.300 0.079 -3.794", "H 2.991 -1.874 -2.681", "H 1.122 -3.325 -2.823", "H 1.790 -2.452 -0.729", "H 2.838 1.523 -1.923", "H 1.721 1.000 0.102", "H 0.870 2.695 -1.323", "H -1.766 -0.481 -1.118", "H -3.160 0.109 -0.607", "H -1.844 -0.101 0.634", "H -0.392 -0.405 1.652", "H 1.114 -1.744 0.904", "H 0.462 -2.289 2.188"], "the products' complex": ["F -2.841 -3.315 1.226", "Si -1.519 -2.342 1.268", "F -0.675 -3.551 2.094", "F -2.475 -1.115 0.521", "Si 1.019 1.375 0.887", "Si 1.285 2.784 -0.972", "Si 2.492 -0.445 0.744", "F -1.374 -1.365 2.577", "O -0.531 -0.712 -2.147", "O -2.463 1.005 -1.183", "O -0.411 -2.352 0.056", "H -0.390 0.918 0.967", "H 2.651 3.373 -0.981", "H 1.104 2.010 -2.229", "H 0.294 3.893 -0.958", "H 2.238 -1.448 1.810", "H 3.883 0.061 0.905", "H 2.398 -1.105 -0.583", "H -2.521 0.354 -0.453", "H 1.324 2.144 2.126", "H -1.140 0.025 -1.908", "H -2.156 1.823 -0.765", "H 0.327 -0.292 -2.306", "H -0.518 -1.721 -0.696"], "saddle 4": ["F -0.301 -2.365 -1.587", "Si -1.341 -1.190 -2.090", "F -1.601 -1.681 -3.616", "F -2.186 0.229 -2.108", "Si -1.014 0.331 1.045", "Si 0.035 2.302 0.306", "Si -0.515 0.676 3.324", "F -2.579 -1.928 -1.292", "O 2.305 -0.763 -1.392", "O 0.116 -0.194 -2.342", "O 1.544 -1.820 0.931", "H -2.450 0.822 1.075", "H -0.373 3.622 0.891", "H 1.514 2.229 0.531", "H -0.098 2.507 -1.177", "H 0.955 0.547 3.579", "H -1.143 -0.350 4.218", "H -0.890 1.986 3.951", "H 2.805 0.049 -1.209", "H 2.111 -1.175 -0.500", "H 0.648 -1.396 0.927", "H -0.004 0.771 -2.378", "H 1.096 -0.440 -1.924", "H 1.367 -2.770 0.838"], "intermediate 4": ["F 0.052 0.680 4.358", "Si 0.081 1.083 2.774", "F -1.500 1.651 2.880", "F 1.663 0.507 2.650", "Si 0.563 -0.485 -2.321", "Si 1.767 -1.951 -0.927", "Si 1.686 1.482 -1.674", "F 0.602 2.594 2.431", "O -2.669 -0.573 -1.734", "O -0.430 0.003 1.596", "O -2.778 -0.373 0.730", "H 1.347 -0.754 -3.596", "H 3.262 -1.855 -0.887", "H 1.488 -3.395 -1.210", "H 1.366 -1.789 0.512", "H 3.185 1.459 -1.626", "H 1.272 1.930 -0.309", "H 1.362 2.640 -2.568", "H -2.993 -1.443 -2.023", "H -1.686 -0.556 -1.992", "H -1.822 -0.205 1.090", "H 0.246 -0.594 1.229", "H -3.321 0.403 0.959", "H -2.742 -0.461 -0.344"], "saddle 5": ["F 0.044 0.629 4.392", "Si 0.098 1.065 2.816", "F -1.472 1.666 2.921", "F 1.677 0.468 2.703", "Si 0.539 -0.503 -2.288", "Si 1.780 -1.958 -0.917", "Si 1.641 1.488 -1.684", "F 0.653 2.574 2.512", "O -2.633 -0.613 -1.722", "O -0.417 0.022 1.614", "O -2.808 -0.298 0.669", "H 1.274 -0.771 -3.591", "H 3.273 -1.838 -0.909", "H 1.514 -3.403 -1.205", "H 1.399 -1.803 0.527", "H 3.140 1.485 -1.693", "H 1.269 1.927 -0.305", "H 1.263 2.636 -2.569", "H -2.942 -1.507 -1.953", "H -1.625 -0.590 -1.965", "H -1.878 -0.154 1.050", "H 0.257 -0.576 1.249", "H -3.317 0.509 0.856", "H -2.730 -0.453 -0.511"], "intermediate 5": ["F -1.325 -1.003 -0.511", "Si -1.151 -1.093 1.222", "F -2.208 -2.357 1.228", "F -1.016 -1.198 2.937", "Si 1.161 -1.410 0.961", "Si 1.677 -2.598 -0.992", "Si 2.188 0.695 0.793", "F -3.200 3.832 -0.881", "O -1.256 2.488 -0.343", "O -1.864 0.429 1.330", "O -0.462 0.806 -2.354", "H 1.778 -2.103 2.129", "H 1.371 -1.777 -2.193", "H 0.893 -3.860 -1.089", "H 3.121 -2.961 -1.048", "H 3.671 0.579 0.862", "H 1.752 1.601 1.890", "H 1.844 1.340 -0.501", "H -1.494 1.765 0.292", "H -2.392 3.257 -0.661", "H -1.952 0.748 2.241", "H 0.505 0.757 -2.407", "H -0.715 0.063 -1.766", "H -0.925 2.002 -1.140"]}, "run_times": ["search by a learned potential (OrbMol-v2) plus a model of solvation (24 atoms): 685 s on 32 vCPUs (Intel Xeon).", "convergence of saddles, with the descents to their ends, by B3LYP-D4 in C-PCM water, in PySCF, 10 runs (24 atoms): 328 to 1,149 s each on 8 vCPUs (AMD EPYC, Intel Xeon).", "relaxation of the lowest candidates by B3LYP-D4 in C-PCM water, in PySCF, 8 runs (14 to 24 atoms): 75 to 1,045 s each on 8 vCPUs (AMD EPYC, Intel Xeon).", "vibrations by B3LYP-D4 in C-PCM water, in PySCF, 14 runs (14 to 24 atoms): 191 to 1,215 s each on 16 vCPUs (AMD EPYC, Intel Xeon).", "def2-TZVPD single points in PySCF, in four functionals in SMD water, and in ωB97M-V also in C-PCM and a vacuum, 19 runs (2 to 24 atoms): 11 to 1,248 s each on 4 vCPUs (AMD EPYC, Intel Xeon).", "search by a learned potential (OrbMol-v2) plus a model of solvation, 3 runs (10 to 14 atoms): 23 to 170 s each on 16 vCPUs (AMD EPYC, Intel Xeon).", "relaxation of the lowest candidates by B3LYP-D4 in C-PCM water, in PySCF, 4 runs (2 to 11 atoms): 12 to 149 s each on 4 vCPUs (AMD EPYC, Intel Xeon).", "vibrations by B3LYP-D4 in C-PCM water, in PySCF, 4 runs (2 to 11 atoms): 7 to 121 s each on 4 vCPUs (AMD EPYC, Intel Xeon).", "search by a learned potential (OrbMol-v2) plus a model of solvation, 2 runs (2 to 5 atoms): 11 to 22 s each on 4 vCPUs (AMD EPYC, Intel Xeon)."]}